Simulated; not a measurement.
{"formula": "Hg4CdTeSe4", "space_group": "I-4m2", "property": "Bader charges", "method": {"name": "r²SCAN+rVV10, with Bader's analysis of the density", "program": "our DFT code", "known_error": "In our tests on over 100 crystals, our DFT code's and VASP's mean charges of an element differed by 0.01 e in the median, and by about 0.3 e at most, in perchlorates, where our DFT code's match a calculation with all the electrons."}, "notes": ["Sites are numbered by element in the order of the structure's list, and are given only where an element's atoms differ by 0.05 e or more.", "A Bader charge is not an oxidation state: in a salt it's usually smaller, and in an alloy it also counts how the atoms share the space.", "Our own script averages the atoms' charges, and gives any maximum of the density on a bond between two like atoms of a non-metal or metalloid to those atoms.", "Electrons between the atoms, as in an electride, count as an atom's unless the density has a maximum there.", "The values leave out spin–orbit coupling."], "caution": "The crystal's structure or ground state is in some doubt; see the notes after the results.", "values": {"mean_charges_e": {"Hg": 0.36, "Cd": 0.81, "Te": -0.15, "Se": -0.53}, "charges_of_unlike_sites_e": {"Hg1": 0.3, "Hg2": 0.43, "Se1": -0.62, "Se2": -0.44}, "mean_basin_volumes_Å3": {"Hg": 27.9, "Cd": 22.4, "Te": 38.0, "Se": 31.9}}, "structure": {"cell": {"a": 4.401, "c": 30.958}, "sites": [["Hg", "4e", 0, 0, 0.1942], ["Hg", "4e", 0, 0, 0.4037], ["Cd", "2a", 0, 0, 0], ["Te", "2c", 0, 0.5, 0.25], ["Se", "4f", 0, 0.5, 0.0476], ["Se", "4f", 0, 0.5, 0.6452]], "relaxed_in": "r²SCAN+rVV10", "starting_structure": "a calculated one, made by putting other elements into a structure from the Materials Project or the Crystallography Open Database and relaxing it with the learned potential PET-OMat"}, "ground_state": {"method": "r²SCAN+rVV10", "program": "our DFT code", "energy_above_hull_meV_per_atom": 23, "magnetic_order": "none"}, "notes_on_the_results": {"notes": ["The remaining notes are on the crystal's structure and ground state.", "The ground state's bands, in r²SCAN+rVV10, touch or overlap only slightly, and that functional can close a real gap."]}, "run_times": {"this_property": ["Our DFT code, r²SCAN+rVV10 single point with Bader charges (10 atoms, 288 k-points): 78 s on 4 vCPUs (AMD EPYC)."]}}